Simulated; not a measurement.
{"formula": "AgIn4F12", "space_group": "I4/mmm", "property": "orbital make-up of the electronic states", "method": {"name": "r²SCAN, with Löwdin's projections of the states", "program": "our DFT code", "known_error": "In our tests on 61 crystals, our DFT code and VASP agreed within 0.05 eV on a centre and 1 point on a share nine times in ten, but another choice of orbitals often changes a share by 10 to 60% of itself, and typically moves a centre by 0.1 eV, or by 0.3 for an early metal's d and 0.7 for a metal's p."}, "notes": ["Our DFT code projects the states on free atoms' orbitals, made orthogonal by Löwdin's method, and our own script averages over energy, so counts and shares are approximate.", "A shell's centre is the mean energy of the middle 80% of its filled states, over all its element's atoms, and its marks are the means around their 10% and 90% points. Its count includes its share of the bonds, so a formally empty shell has one too.", "What a shell has below the lowest energy that is counted, as in the 2s bands of N, O and F, is left out, so its count can be short.", "Energies are from the Fermi level, and states are counted down to −12 eV, or −17 for In 5s. A shell may have gaps between its marks, so its centre is a mean and needn't be a level. Weight in a distant band can pull a mark far out, and the centre too.", "Densities of states are of both spins, and are converged to about 5%, except beside narrow peaks and in dips. Those at the Fermi level are averaged over about 0.1 eV, so beside a steep edge they take in its tail.", "The rest of the states lies in shells that aren't named, such as most elements' outer s, or in no orbital, as between the atoms. Most metals' empty p shells aren't projected on, so their neighbours' counts and shares take in part of that weight.", "These states are calculated without spin–orbit coupling, which would split In 5p."], "caution": "The crystal's structure or ground state is in some doubt; see the notes after the results.", "structure": {"cell": {"a": 8.303, "c": 8.115}, "sites": [["Ag", "2a", 0, 0, 0], ["In", "8f", 0.25, 0.25, 0.25], ["F", "8h", 0.2943, 0.2943, 0], ["F", "16n", 0, 0.2477, 0.1976]], "relaxed_in": "r²SCAN", "starting_structure": "a calculated one from the Alexandria database"}, "values": {"filled_shells": {"Ag 4d": {"electrons_per_atom": 10.0, "centre_eV": -3.85, "lower_mark_eV": -5.2, "upper_mark_eV": -3.6}, "In 5s": {"electrons_per_atom": 0.6, "centre_eV": -7.79, "lower_mark_eV": -10.4, "upper_mark_eV": -0.4}, "In 5p": {"electrons_per_atom": 0.5, "centre_eV": -7.78, "lower_mark_eV": -9.0, "upper_mark_eV": -5.7}, "F 2p": {"electrons_per_atom": 5.5, "centre_eV": -6.86, "lower_mark_eV": -8.8, "upper_mark_eV": -6.1}}, "states_at_the_fermi_level_per_eV_per_atom": 0.075, "mean_states_per_eV_per_atom_in_ranges_from_the_fermi_level": {"−1.5 to 0 eV": 0.039, "−0.3 to 0 eV": 0.066, "0 to 0.3 eV": 0.096, "0 to 1.5 eV": 0.11}, "shares_at_the_fermi_level_percent": {"In 5s": 49, "F 2p": 14, "In 5p": 13, "the rest": 25}, "states_at_the_fermi_level_per_eV_per_atom_of_its_element": {"Ag 4d": 0.001, "In 5s": 0.16, "In 5p": 0.04, "F 2p": 0.015}}, "ground_state": {"method": "r²SCAN", "program": "our DFT code", "energy_above_hull_meV_per_atom": 115, "magnetic_order": "none"}, "notes_on_the_results": {"notes": ["Within 1.5 eV of the Fermi level the density of states, per eV and atom and averaged over about 0.1 eV, is highest (0.17) at +1.35 eV. Unaveraged, it is under 0.002, as in a gap or a very light band, from about −3.55 to −1.50 eV.", "The remaining notes are on the crystal's structure and ground state.", "The ground state's Fermi level lies about 1.5 eV above a gap of about 2.1 eV, with 1 electron between them for every 17 atoms.", "In our runs, under 1% of the halogen-rich crystals that began from a measured structure were metals without moments. So the real crystal may distort, split its valences or take moments, and have a gap, though HSE06 seldom opened one in such a metal's own structure."]}, "run_times": {"this_property": ["Our DFT code, r²SCAN single point with density of states (17 atoms, 6×6×6 k-mesh, 12×12×12 k-mesh for the density of states): 28 s on 16 vCPUs (AMD EPYC)."]}}